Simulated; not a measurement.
{"formula": "Ba2Ni5Zn12", "space_group": "R-3m", "property": "Bader charges", "method": {"name": "r²SCAN, with Bader's analysis of the density", "program": "our DFT code", "known_error": "In our tests on over 100 crystals, our DFT code's and VASP's mean charges of an element differed by 0.01 e in the median, and by about 0.3 e at most, in perchlorates, where our DFT code's match a calculation with all the electrons."}, "notes": ["Sites are numbered by element in the order of the structure's list, and are given only where an element's atoms differ by 0.05 e or more.", "A Bader charge is not an oxidation state: in a salt it's usually smaller, and in an alloy it also counts how the atoms share the space.", "Our own script averages the atoms' charges, and gives any maximum of the density on a bond between two like atoms of a non-metal or metalloid to those atoms.", "Electrons between the atoms, as in an electride, count as an atom's unless the density has a maximum there."], "structure": {"cell": {"a": 9.154, "c": 12.566}, "sites": [["Ba", "6c", 0, 0, 0.3633], ["Ni", "6c", 0, 0, 0.0962], ["Ni", "9d", 0.5, 0, 0.5], ["Zn", "18f", 0.2753, 0, 0], ["Zn", "18h", 0.1411, 0.8589, 0.1844]], "relaxed_in": "r²SCAN", "starting_structure": "a calculated one from the Alexandria database"}, "values": {"mean_charges_e": {"Ba": 1.09, "Ni": -0.31, "Zn": -0.05}, "charges_of_unlike_sites_e": {"Ni1": -0.2, "Ni2": -0.39}, "mean_basin_volumes_Å3": {"Ba": 24.6, "Ni": 13.6, "Zn": 15.6}}, "ground_state": {"method": "r²SCAN", "program": "our DFT code", "energy_above_hull_meV_per_atom": 83, "magnetic_order": "none"}, "run_times": {"this_property": ["Our DFT code, r²SCAN single point with Bader charges (19 atoms, 400 k-points): 37 s on 16 vCPUs (Intel Xeon)."]}}